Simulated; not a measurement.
{"formula": "Zr3Se", "space_group": "Pnma", "property": "dilute substitutional solute", "of": {"solute": "Mn"}, "method": {"name": "r²SCAN supercell, relaxed in a fixed cell and corrected for its strain", "program": "dft", "known_error": "In pure non-magnetic metals, plain r²SCAN missed 22 measured heats of solution by 0.13 eV on average and up to 0.5, 32 changes of volume by 0.6 Å³ and up to 3.8, with transition metals' the worst, and 18 bindings with a vacancy by 0.07 eV and up to 0.2, and all three heats at saturation were 0.3 to 0.7 eV too high; no compound was checked."}, "notes": ["One atom of Mn took the place of one of Se or Zr in a supercell of 64 atoms that repeats every 11.4 Å, and the atoms were relaxed in the fixed cell. Each of three unlike sites was calculated.", "An element's sites are numbered in the order in which the structure lists them."], "values": {"replaces": "Se", "heat_of_solution_from_its_element_eV": 0.49, "chemical_potential_of_the_replaced_atom_for_that_heat_from_its_element_eV": -3.17, "heat_of_solution_at_saturation_eV": 0.75, "change_of_volume_Å3_per_solute_atom": 4.2, "solute_moment_μB": 3.2}, "structure": {"cell": {"a": 6.708, "b": 8.734, "c": 5.679}, "sites": [["Zr", "4c", 0.0233, 0.25, 0.1267], ["Zr", "8d", 0.1995, 0.0402, 0.6282], ["Se", "4c", 0.3956, 0.25, 0.9047]], "relaxed_in": "r²SCAN", "starting_structure": "a calculated one from the Alexandria database"}, "ground_state": {"method": "r²SCAN", "program": "dft", "energy_above_hull_meV_per_atom": 9, "magnetic_order": "none"}, "notes_on_the_results": {"notes": ["Its heat of solution on Se is 0.49 eV, counted from antiferromagnetic δ-Mn (space group Im-3m, lower in r²SCAN than its usual form). That is for the growth of the host that favours the solute most, with a chemical potential, counted from the element at 0 K, of −3.17 eV for Se, in equilibrium with elemental Zr and solid Zr₂Se from the Materials Project. The heat would be 0.95 eV on Zr1 and 1.03 eV on Zr2, in the growth that favours each. At saturation the heat on Se is 0.75 eV, with chemical potentials, counted from the elements at 0 K, of −0.26 eV for Mn and −3.17 eV for Se, in equilibrium with elemental Zr, solid Zr₂Se from the Materials Project and solid ZrMn₂ from the Materials Project. The higher the heat at saturation, the less dissolves.", "With the Mn on Se, relaxing moves the nearest atoms: 9 Zr by 0.02 Å inwards on average. The Mn ends 0.06 Å off the site, and as nearest neighbours has 9 Zr at 2.70 to 3.21 Å. By the cell's stress and the host's bulk modulus, each atom of Mn would swell the crystal by 4.2 Å³, or 20% of a mean atom's volume. The Mn has a moment of 3.20 μB. A real solute's may fluctuate or be screened, which this calculation can't show, and its size and heat depend on it. The cell has a net moment of 3.07 μB, along the solute's.", "On Zr1 the Mn would change the volume by −2.9 Å³, has a moment of 4.06 μB, and has 3 Se at 2.67 to 3.51 Å and 9 Zr at 3.09 to 3.50 Å. On Zr2 it would change the volume by −4.5 Å³, has a moment of 3.86 μB, and has 3 Se at 2.68 to 3.05 Å and 6 Zr at 2.98 to 3.21 Å.", "No site between the atoms was calculated. Each cell was relaxed again after the Mn had been pushed 0.3 Å off its place, so that no symmetry could hold it. That gained no more than 0.02 eV. A lower form may still have been missed. Zero-point motion and the entropy of vibrations are left out."]}, "run_times": {"this_property": ["Choice of a supercell: 3 s on 16 vCPUs (AMD EPYC).", "r²SCAN single point, 8 runs: from 48 s (16 atoms, 500 k-points) to 14 min (64 atoms, 5×5×5 k-mesh, spin-polarised) on 16 vCPUs, summing to 32 min.", "r²SCAN single point (64 atoms, 5×5×5 k-mesh, spin-polarised): 11 min on 32 vCPUs (Intel Xeon).", "r²SCAN relaxation in a fixed cell, 12 runs (64 atoms, 16 k-points): from 71 s (4 steps) to 9.4 min (spin-polarised, 6 steps) on 16 vCPUs (Intel Xeon), summing to 58 min.", "Together these used 30 vCPU-hours.", "Its runs, timed or not, include those on the perfect crystal, but not any shared ones behind its elements' energies and its competing phases."]}}